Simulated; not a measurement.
{"formula": "WSe2", "space_group": "R3m", "property": "point defect", "of": {"defect": "Nb on W's site"}, "method": {"name": "DD-RSH-CAM supercell at one k-point, with the atoms held where r²SCAN+rVV10 left them after a search in PBEsol, and corrected for its size", "program": "VASP 6.6.1, with our DFT code for the band gap and the permittivities, and pydefect 0.10.1 for the correction", "known_error": "Four deep acceptors' levels were 0.4 to 1.2 eV deeper than measured."}, "notes": ["Charges from +2 to −1 were calculated, in a supercell of 48 atoms whose images lie 10.1 Å apart. There, at one mean-value k-point, away from Γ, VASP relaxed twelve defect structures with PBEsol, and then, with r²SCAN+rVV10, the best at each charge that the defect held. A relaxation stops, often at its first step in the second functional, once it is predicted to gain under 4 meV more in the first or 8 meV in the second, and that gain is counted. One that runs out of steps may have up to 50 meV left. The size correction (after Kumagai and Oba) uses a static permittivity of 6.3 to 14.6 by axis.", "Where Nb has a partly filled d or f shell, its levels are less sure, since its structures and spins come from semilocal functionals, and a hybrid too can misplace such a shell.", "Each charge's spin was chosen at a k-point that splits degenerate levels, and in PBEsol unless another came close there, so a higher one may be the true one. Only the nearest neighbours are listed, so longer bonds may be left out.", "A shallow level's depth isn't the hybrid's own, since the model takes its mass and permittivity from the study in r²SCAN.", "The remaining notes are on the crystal's structure and ground state.", "The gap in r²SCAN+rVV10 is typically 20 to 30% too narrow, by our tests.", "With spin–orbit coupling a gap in r²SCAN+rVV10 is usually too narrow, so it needn't be nearer the real one than the gap without."], "values": {"host_band_gap_eV": 1.54, "stable_charges": [0, -1], "transition_levels": [{"charges": "0/-1", "above_valence_band_eV": 0.09, "below_conduction_band_eV": 1.45, "kind": "shallow acceptor"}]}, "structure": {"cell": {"a": 3.302, "c": 19.741}, "sites": [["W", "3a", 0, 0, 0], ["Se", "3a", 0, 0, 0.2491], ["Se", "3a", 0, 0, 0.4177]], "relaxed_in": "r²SCAN+rVV10", "starting_structure": "a calculated one from the Alexandria database"}, "ground_state": {"method": "r²SCAN+rVV10", "program": "our DFT code", "energy_above_hull_meV_per_atom": 0, "magnetic_order": "none"}, "notes_on_the_results": {"notes": ["VASP then ran DD-RSH-CAM on two of the defect's structures and on the perfect cell, with the atoms held. Those are the states that were stable in r²SCAN or might become so, with any other spin that lay lowest in PBEsol but that neither of the two could hold, and the hybrid hasn't tested any other charge. The valence-band top is the perfect cell's highest level, moved by r²SCAN's step from its k-point to the true top, and the gap of 1.5 eV is DD-RSH-CAM's by our DFT code. These values leave out spin–orbit coupling, which narrows the ground state's gap by 0.15 eV. DD-RSH-CAM's share of exact exchange falls from 100% at short range to 9% at long range, which is the inverse of the crystal's electronic permittivity, and is half way between at 0.4 Å. Where a band edge is made of d levels whose shell isn't full, DD-RSH-CAM's gap can be far too wide: by 1 to 3 eV in the monoxides from MnO to NiO (Liu et al., 2020, J. Phys.: Condens. Matter 32, 015502). In our tests it is 0.7 eV too wide in TiO₂, whose shell is empty, and in LiCoO₂, whose cobalt has no moment, it is 6.5 eV where HSE06 gives 4.2.", "As the Fermi level rises through the gap, the defect's charge goes from 0 to −1. (0/−1) is shallow: no deeper state of its hole was found, and a hydrogen-like model with a calculated band mass of 0.84 free-electron masses binds it by roughly 0.094 eV. No positive state was found to be stable in the gap.", "Counting from the valence-band top, the study from r²SCAN+rVV10's energies, in HSE06's gap of 1.5 eV, has (0/−1) shallow, about 0.094 eV from the valence-band top by a hydrogen-like model.", "At a charge of −1, it has 6 Se at 2.58 Å, where W had 6 Se at 2.53 Å."]}, "run_times": {"this_property": ["Our DFT code, r²SCAN DFPT permittivity and Born charges with their ground state (3 atoms, 256 k-points, further k-points of its own for the field's response): 20 s on 4 vCPUs (AMD EPYC).", "Our DFT code, RPA@r²SCAN dielectric matrix at one q-point with its ground state (3 atoms, 16 k-points, 558 empty bands, 150 eV screening cutoff): 12 s on 4 vCPUs (Intel Xeon).", "Our DFT code, DD-RSH-CAM single point (3 atoms, 256 k-points): 24 s on 16 vCPUs (Intel Xeon).", "Our DFT code, DD-RSH-CAM's screened stand-in single point with band energies (3 atoms, 256 k-points, bands at 4 k-points): 30 s on 16 vCPUs (AMD EPYC).", "Our DFT code, r²SCAN single point, 2 runs (3 atoms): 5 s (196 k-points) and 8 s (722 k-points) on 4 vCPUs (AMD EPYC).", "Our DFT code, r²SCAN single point with band energies, 4 runs (3 atoms): from 5 s (196 k-points, bands at 26 k-points) to 8 s (196 k-points, bands at 112 k-points) on 4 vCPUs (AMD EPYC), summing to 24 s.", "Our DFT code, HSE06 single point with band energies (3 atoms, 256 k-points, bands at 4 k-points): 21 s on 16 vCPUs (AMD EPYC).", "Our DFT code, r²SCAN DFPT Γ-point phonons, permittivity and Born charges with their ground state (3 atoms, 256 k-points, further k-points of its own for the field's response): 15 s on 4 vCPUs (AMD EPYC).", "pydefect, finite-size charge corrections, 14 runs: 2 to 3 s each on 4 vCPUs, summing to 31 s.", "Its runs, timed or not, include those on the perfect crystal, and the semilocal search for the defect's structures."]}}